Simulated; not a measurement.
{"formula": "Sr2Pd4CuSb3", "space_group": "P-4m2", "property": "vacancy", "of": {"defect": "Sb vacancy", "site": ["Sb", "2g", 0, 0.5, 0.8676], "charge": 0}, "method": {"name": "r²SCAN supercell, relaxed in a fixed cell", "program": "dft", "known_error": "In 25 pure metals the vacancy's energy was 0.3 eV from the measured one on average and up to 1.1 eV off; no alloy or metallic compound was checked, and of magnetic compounds only two oxides, whose O vacancies were 0.3 and 0.9 eV too high."}, "notes": ["It is in a supercell of 50 atoms that repeats every 10.3 Å.", "In the compound the chemical potential of Sb is at most its element's, and wherever it is lower, the vacancy costs less by as much.", "An element's sites are numbered in the order in which the structure lists them.", "The values leave out spin–orbit coupling."], "structure": {"cell": {"a": 4.587, "c": 10.512}, "sites": [["Sr", "2g", 0, 0.5, 0.254], ["Pd", "1a", 0, 0, 0], ["Pd", "1b", 0.5, 0.5, 0], ["Pd", "2g", 0, 0.5, 0.6178], ["Cu", "1c", 0.5, 0.5, 0.5], ["Sb", "1d", 0, 0, 0.5], ["Sb", "2g", 0, 0.5, 0.8676]], "relaxed_in": "r²SCAN", "starting_structure": "a calculated one from the Alexandria database"}, "values": {"formation_energy_with_its_atom_put_in_its_element_eV": 2.52, "the_same_with_no_atom_moved_eV": 2.94, "element_as": "rhombohedral Sb (space group R-3m)", "change_of_net_moment_muB": 0.0}, "ground_state": {"method": "r²SCAN", "program": "dft", "energy_above_hull_meV_per_atom": 14, "magnetic_order": "none"}, "notes_on_the_results": {"notes": ["Of the sites that DFT relaxed, the cheapest is Sb2.", "Relaxing moves the nearest atoms: 5 Pd by 0.14 to 0.55 Å outwards. The only distance that shortens by 0.4 Å or more, to under 3.6 Å, is Pd–Sr, from 3.52 to 3.10 Å.", "A learned potential (PET-OMat) gave DFT its first guesses. It also pushed the atoms around this vacancy to look for other minima, and the lowest that it reached in that way led DFT to a higher form. From the undistorted crystal, DFT reached the same energy. Also relaxed: Sb1, 0.17 eV higher (its largest move is Pd's 0.93 Å and its shortest new contact is Pd–Pd at 2.94 Å); Sb2 from a pushed guess, 0.25 eV higher (its largest move is Pd's 1.43 Å and its shortest new contact is Cu–Sb at 2.68 Å). That comparison is only on the relaxation's coarser k-points."]}, "run_times": {"this_property": ["The learned potential PET-OMat, relaxations of a supercell with a vacancy (49 atoms, 2 defect positions): 54 s on 16 vCPUs (AMD EPYC).", "r²SCAN relaxation in a fixed cell, 6 runs (18 k-points): from 53 s (50 atoms, 5 steps) to 3.0 min (49 atoms, 11 steps) on 16 vCPUs (AMD EPYC), summing to 8.7 min.", "r²SCAN single point, 13 runs (49 atoms): from 29 s (18 k-points) to 3.8 min (18 k-points, spin-polarised) on 16 vCPUs, summing to 20 min.", "r²SCAN single point, 2 runs (10 atoms): 46 s (90 k-points) and 5.0 min (720 k-points) on 4 vCPUs (Intel Xeon).", "Together these used 8.3 vCPU-hours.", "Its runs, timed or not, include those on the perfect crystal, but not any shared ones behind its element's energy."]}}